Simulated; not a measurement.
{"formula": "Ba2CaSnTe4", "space_group": "P2/m", "property": "Seebeck coefficient against doping and temperature", "of": {"carriers": "holes"}, "method": {"name": "Boltzmann equation at a constant relaxation time, on r²SCAN's bands with spin–orbit coupling and without rVV10", "program": "The DFT code and BoltzTraP2 26.3.1", "known_error": "In our only tests with gaps over 1 eV in r²SCAN, on three oxides and TiCoSb, whose gaps reach 2.2 eV, it fell short of all 14 measured coefficients, typically by a third."}, "notes": ["BoltzTraP2 interpolated the bands from 498 k-points that symmetry leaves distinct, and misses further points near the edges by about 2 meV.", "Each mass is that of one parabolic band with as many holes and the same conductivity or Seebeck coefficient.", "The values without an axis are for grains of all orientations side by side. In so low a symmetry the axes are the conductivity's principal ones, which are found anew at each doping and temperature.", "While one sign of carrier conducts, the coefficient depends on how the relaxation time changes with energy, and not on its length. The second set of values has scattering in proportion to the density of states, which in doped crystals missed measurements by more, nearly always falling short, and sometimes had the wrong sign.", "The highest power factor is sought among the dopings of 10¹⁷ to 10²¹ per cm³ that give the coefficient the carriers' own sign, and leave the Fermi level within 0.5 eV of the gap.", "Doping only moves the Fermi level in the static crystal's bands, which is crude at 10²¹ per cm³. Phonon drag and polarons are left out, and whether the crystal can be so doped or so heated isn't calculated.", "The remaining notes are on the crystal's structure and ground state.", "The gap in r²SCAN+rVV10 is typically 20 to 30% too narrow, by our tests."], "caution": "Some of these results are doubtful; see the notes after them.", "structure": {"cell": {"a": 8.196, "b": 4.719, "c": 8.21, "beta": 109.31}, "sites": [["Ba", "1a", 0, 0, 0], ["Ba", "1f", 0, 0.5, 0.5], ["Ca", "1e", 0.5, 0.5, 0], ["Sn", "1g", 0.5, 0, 0.5], ["Te", "2m", 0.2755, 0, 0.7593], ["Te", "2n", 0.2747, 0.5, 0.2568]], "relaxed_in": "r²SCAN+rVV10", "starting_structure": "a calculated one from the Alexandria database"}, "values": {"net_doping_per_cm3": [1e+18, 1e+19, 1e+20, 1e+21], "seebeck_coefficient_microvolt_per_K": {"300 K": [525, 337, 203, 86], "600 K": [690, 492, 301, 123], "900 K": [736, 538, 340, 146]}, "seebeck_coefficient_with_scattering_by_density_of_states_microvolt_per_K": {"300 K": [391, 200, 46, 17], "600 K": [546, 349, 164, 52], "900 K": [638, 441, 249, 105]}, "seebeck_coefficient_by_axis_microvolt_per_K": {"best conducting": {"300 K": [518, 330, 194, 87], "600 K": [684, 487, 297, 123], "900 K": [733, 535, 338, 146]}, "second": {"300 K": [526, 339, 208, 85], "600 K": [690, 492, 301, 119], "900 K": [732, 534, 336, 140]}, "third": {"300 K": [541, 354, 216, 89], "600 K": [701, 503, 311, 131], "900 K": [747, 549, 351, 158]}}, "conductivity_over_relaxation_time_1e18_per_ohm_m_s": {"300 K": [0.033, 0.32, 2.7, 20], "600 K": [0.02, 0.2, 1.9, 15], "900 K": [0.014, 0.14, 1.4, 12]}, "conductivity_over_relaxation_time_by_axis_1e18_per_ohm_m_s": {"best conducting": {"300 K": [0.043, 0.42, 3.5, 24], "600 K": [0.025, 0.24, 2.3, 17], "900 K": [0.017, 0.17, 1.7, 14]}, "second": {"300 K": [0.038, 0.37, 3.1, 23], "600 K": [0.023, 0.23, 2.2, 17], "900 K": [0.017, 0.17, 1.6, 13]}, "third": {"300 K": [0.018, 0.17, 1.6, 12], "600 K": [0.012, 0.12, 1.2, 9.3], "900 K": [0.0091, 0.09, 0.89, 7.6]}}, "undoped_seebeck_coefficient_microvolt_per_K": {"900 K": -668}, "undoped_seebeck_coefficient_with_scattering_by_density_of_states_microvolt_per_K": {"900 K": -849}, "undoped_seebeck_coefficient_by_axis_microvolt_per_K": {"best conducting": {"900 K": -649}, "second": {"900 K": -592}, "third": {"900 K": -776}}, "undoped_conductivity_over_relaxation_time_1e18_per_ohm_m_s": {"900 K": 0.00039}, "undoped_conductivity_over_relaxation_time_by_axis_1e18_per_ohm_m_s": {"best conducting": {"900 K": 0.00043}, "second": {"900 K": 0.0004}, "third": {"900 K": 0.00035}}, "undoped_carriers_of_each_sign_per_cm3": {"900 K": 5200000000000000.0}, "fermi_level_below_the_valence_band_top_eV": {"300 K": [-0.08, -0.02, 0.06, 0.16], "600 K": [-0.26, -0.14, -0.02, 0.13], "900 K": [-0.47, -0.29, -0.11, 0.09]}, "conductivity_mass_in_electron_masses": {"300 K": [0.86, 0.88, 1.0, 1.4], "600 K": [1.4, 1.4, 1.5, 1.9], "900 K": [2.0, 2.0, 2.0, 2.4]}, "seebeck_mass_in_electron_masses": {"300 K": [1.3, 1.4, 2.1, 3.0], "600 K": [2.3, 2.3, 2.4, 2.3], "900 K": [2.2, 2.2, 2.2, 2.0]}, "highest_power_factor_over_relaxation_time_1e10_W_per_m_K2_s": {"300 K": 19, "600 K": 26, "900 K": 27}, "doping_at_that_power_factor_per_cm3": {"300 K": 5e+20, "600 K": 5e+20, "900 K": 6e+20}, "seebeck_coefficient_at_that_power_factor_microvolt_per_K": {"300 K": 131, "600 K": 177, "900 K": 192}, "gap_of_these_bands_eV": 1.66}, "ground_state": {"method": "r²SCAN+rVV10", "program": "dft", "energy_above_hull_meV_per_atom": 48, "magnetic_order": "none"}, "notes_on_the_results": {"notes": ["The bands have a gap of 1.66 eV, against a gap of 1.73 eV without spin–orbit coupling.", "Within 0.3 eV of their top, the valence bands have maxima at the zone-boundary point k = (0, 0, 0.5) (one valley), at the zone-boundary point k = (0.5, 0.5, 0) (one valley, 0.08 eV lower), at a point near k = (0.23, 0.21, −0.23) (4 valleys, 0.10 eV lower), at the zone-boundary point k = (0.5, 0, 0) (one valley, 0.11 eV lower) and further off at other points. Here k is in the reciprocal axes of the conventional cell. Valleys with a barrier of under 15 meV between them count as one.", "The undoped values hang on the gap, and the coefficient above all on the assumption that electrons and holes have the same relaxation time. At 900 K they hold only for a perfect crystal, since a real one's defects can outnumber so few carriers. At 900 K the coefficient can be tens of μV/K off, since the sums count no state over 18 kT from the Fermi level. At 300 and 600 K the gap is too wide for the sums to give them."]}, "run_times": {"this_property": ["r²SCAN single point, 2 runs (8 atoms): 11 s (32 k-points) and 21 s (120 k-points) on 4 vCPUs (AMD EPYC).", "r²SCAN single point with band energies, 2 runs (8 atoms, 32 k-points): 20 s (bands at 57 k-points) and 28 s (bands at 89 k-points) on 4 vCPUs (AMD EPYC).", "r²SCAN+SOC single point with band energies, 3 runs (8 atoms, 32 k-points): from 40 s (bands at 40 k-points) to 1.9 min (bands at 254 k-points) on 16 vCPUs (Intel Xeon), summing to 3.9 min.", "BoltzTraP2, band interpolation and Boltzmann transport (8 atoms, 10 bands, 498 irreducible k-points): 4 s on 4 vCPUs (AMD EPYC).", "BoltzTraP2, band interpolation and search for valleys (8 atoms, 10 bands, 498 irreducible k-points): 3 s on 4 vCPUs (AMD EPYC).", "Together these used 68 vCPU-minutes."]}}